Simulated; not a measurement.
{"formula": "C20H12N2O4Pb", "space_group": "P-1", "property": "electric field gradients and quadrupole couplings", "method": {"name": "r²SCAN+rVV10", "program": "dft", "known_error": "In our tests on 74 crystals, 83 quadrupole couplings of various elements lay typically 10% from the measured ones, and within 25% four times in five, though small ones can be far off."}, "notes": ["The gradients are for atoms at rest. Vzz is the tensor's principal value of largest size. A coupling is the size of eQVzz/h, for the isotope's tabulated quadrupole moment Q (Stone, IAEA, INDC(NDS)-0833, 2021). A site's number counts its element's sites in the structure's order.", "Spin–orbit coupling is left out, which can move the gradients at and beside Pb. In our tests it moved some heavy elements' by next to nothing, and Bi's in Bi₂Se₃ by over half.", "We haven't compared a gradient at Pb with measurement, so the known error doesn't cover it.", "Our tests had no ²H, and no ¹⁴N in a molecule. Where water or a CH₃, NH₃ or NH₄ group turns, a measured coupling is an average, and can be far smaller.", "The remaining notes are on the crystal's structure and ground state.", "The gap in r²SCAN+rVV10 is typically 20 to 30% too narrow, by our tests."], "caution": "Some of these results are doubtful; see the notes after them.", "structure": {"cell": {"a": 7.437, "b": 9.813, "c": 13.014, "alpha": 67.5, "beta": 82.45, "gamma": 71.07}, "sites": [["N", "2i", 0.0514, 0.2488, 0.201], ["N", "2i", 0.1966, 0.854, 0.8683], ["H", "2i", 0.0713, 0.2875, 0.7844], ["H", "2i", 0.0621, 0.4755, 0.5714], ["H", "2i", 0.1461, 0.2409, 0.5224], ["H", "2i", 0.1602, 0.2873, 0.3202], ["H", "2i", 0.1926, 0.8261, 0.174], ["H", "2i", 0.2903, 0.3856, 0.8465], ["H", "2i", 0.4121, 0.9524, 0.8389], ["H", "2i", 0.4249, 0.9305, 0.0363], ["H", "2i", 0.4006, 0.4373, -0.008], ["H", "2i", 0.3886, 0.4123, 0.1933], ["H", "2i", 0.3666, 0.6359, 0.3313], ["H", "2i", 0.4836, 0.0694, 0.5452], ["Pb", "2i", 0.1588, 0.8879, 0.6551], ["C", "2i", 0.0682, 0.2826, 0.8693], ["C", "2i", 0.0733, 0.7928, 0.9427], ["C", "2i", 0.0557, 0.2614, 0.0936], ["C", "2i", 0.0666, 0.7802, 0.0551], ["C", "2i", 0.1887, 0.3354, 0.9032], ["C", "2i", 0.1835, 0.3278, 0.0152], ["C", "2i", 0.1689, 0.3013, 0.2333], ["C", "2i", 0.1964, 0.8317, 0.0887], ["C", "2i", 0.2061, 0.3988, 0.5804], ["C", "2i", 0.2223, 0.8992, 0.3749], ["C", "2i", 0.2543, 0.2673, 0.5536], ["C", "2i", 0.2873, 0.5807, 0.6448], ["C", "2i", 0.3162, 0.9027, 0.9019], ["C", "2i", 0.3224, 0.8918, 0.012], ["C", "2i", 0.3036, 0.3847, 0.0518], ["C", "2i", 0.2969, 0.3718, 0.1611], ["C", "2i", 0.3422, 0.4348, 0.6211], ["C", "2i", 0.422, 0.795, 0.3908], ["C", "2i", 0.4412, 0.1719, 0.5666], ["C", "2i", 0.4727, 0.6638, 0.3626], ["O", "2i", 0.1397, 0.6864, 0.5965], ["O", "2i", 0.1136, 0.8871, 0.3149], ["O", "2i", 0.1697, 0.9997, 0.4211], ["O", "2i", 0.3857, 0.5935, 0.7101]], "relaxed_in": "r²SCAN+rVV10", "starting_structure": "a measured one from the Crystallography Open Database"}, "values": {"sites": {"N1": {"Vzz_1e21_V_per_m2": -7.14, "asymmetry": 0.12, "Vzz_axis": "at 57° to its shortest bond (to C)", "isotope": "14N", "quadrupole_coupling_size_MHz": 3.53, "highest_NQR_line_MHz": 2.75}, "N2": {"Vzz_1e21_V_per_m2": -8.49, "asymmetry": 0.18, "Vzz_axis": "along c", "isotope": "14N", "quadrupole_coupling_size_MHz": 4.19, "highest_NQR_line_MHz": 3.33}, "H1": {"Vzz_1e21_V_per_m2": 2.81, "asymmetry": 0.06, "isotope": "2H", "quadrupole_coupling_size_MHz": 0.194, "highest_NQR_line_MHz": 0.149}, "H2": {"Vzz_1e21_V_per_m2": 2.89, "asymmetry": 0.04, "isotope": "2H", "quadrupole_coupling_size_MHz": 0.2, "highest_NQR_line_MHz": 0.152}, "H3": {"Vzz_1e21_V_per_m2": 2.77, "asymmetry": 0.06, "isotope": "2H", "quadrupole_coupling_size_MHz": 0.191, "highest_NQR_line_MHz": 0.146}, "H4": {"Vzz_1e21_V_per_m2": 2.79, "asymmetry": 0.07, "isotope": "2H", "quadrupole_coupling_size_MHz": 0.193, "highest_NQR_line_MHz": 0.148}, "H5": {"Vzz_1e21_V_per_m2": 2.57, "asymmetry": 0.06, "isotope": "2H", "quadrupole_coupling_size_MHz": 0.178, "highest_NQR_line_MHz": 0.136}, "H6": {"Vzz_1e21_V_per_m2": 2.75, "asymmetry": 0.08, "isotope": "2H", "quadrupole_coupling_size_MHz": 0.19, "highest_NQR_line_MHz": 0.146}, "H7": {"Vzz_1e21_V_per_m2": 2.77, "asymmetry": 0.08, "isotope": "2H", "quadrupole_coupling_size_MHz": 0.191, "highest_NQR_line_MHz": 0.147}, "H8": {"Vzz_1e21_V_per_m2": 2.95, "asymmetry": 0.07, "isotope": "2H", "quadrupole_coupling_size_MHz": 0.204, "highest_NQR_line_MHz": 0.157}, "H9": {"Vzz_1e21_V_per_m2": 2.84, "asymmetry": 0.05, "isotope": "2H", "quadrupole_coupling_size_MHz": 0.196, "highest_NQR_line_MHz": 0.15}, "H10": {"Vzz_1e21_V_per_m2": 2.68, "asymmetry": 0.06, "isotope": "2H", "quadrupole_coupling_size_MHz": 0.186, "highest_NQR_line_MHz": 0.142}, "H11": {"Vzz_1e21_V_per_m2": 2.88, "asymmetry": 0.02, "isotope": "2H", "quadrupole_coupling_size_MHz": 0.199, "highest_NQR_line_MHz": 0.15}, "H12": {"Vzz_1e21_V_per_m2": 2.92, "asymmetry": 0.03, "isotope": "2H", "quadrupole_coupling_size_MHz": 0.202, "highest_NQR_line_MHz": 0.153}, "Pb": {"Vzz_1e21_V_per_m2": -15.4, "asymmetry": 0.98}, "C1": {"Vzz_1e21_V_per_m2": 3.01, "asymmetry": 0.36}, "C2": {"Vzz_1e21_V_per_m2": 2.22, "asymmetry": 0.83}, "C3": {"Vzz_1e21_V_per_m2": 2.2, "asymmetry": 0.93}, "C4": {"Vzz_1e21_V_per_m2": 2.94, "asymmetry": 0.15}, "C5": {"Vzz_1e21_V_per_m2": 3.08, "asymmetry": 0.39}, "C6": {"Vzz_1e21_V_per_m2": 2.87, "asymmetry": 0.13}, "C7": {"Vzz_1e21_V_per_m2": 3.57, "asymmetry": 0.72}, "C8": {"Vzz_1e21_V_per_m2": 4.21, "asymmetry": 0.18}, "C9": {"Vzz_1e21_V_per_m2": 3.48, "asymmetry": 0.06}, "C10": {"Vzz_1e21_V_per_m2": 3.75, "asymmetry": 0.33}, "C11": {"Vzz_1e21_V_per_m2": 3.17, "asymmetry": 0.02}, "C12": {"Vzz_1e21_V_per_m2": 3.69, "asymmetry": 0.3}, "C13": {"Vzz_1e21_V_per_m2": 3.07, "asymmetry": 0.54}, "C14": {"Vzz_1e21_V_per_m2": 2.8, "asymmetry": 0.26}, "C15": {"Vzz_1e21_V_per_m2": 3.65, "asymmetry": 0.25}, "C16": {"Vzz_1e21_V_per_m2": 3.29, "asymmetry": 0.17}, "C17": {"Vzz_1e21_V_per_m2": 2.61, "asymmetry": 0.38}, "C18": {"Vzz_1e21_V_per_m2": 2.5, "asymmetry": 0.4}, "C19": {"Vzz_1e21_V_per_m2": 3.31, "asymmetry": 0.13}, "C20": {"Vzz_1e21_V_per_m2": 3.51, "asymmetry": 0.04}, "O1": {"Vzz_1e21_V_per_m2": -10.2, "asymmetry": 0.85, "isotope": "17O", "quadrupole_coupling_size_MHz": 6.29, "highest_NQR_line_MHz": 1.7}, "O2": {"Vzz_1e21_V_per_m2": -11.5, "asymmetry": 0.54, "isotope": "17O", "quadrupole_coupling_size_MHz": 7.11, "highest_NQR_line_MHz": 2.03}, "O3": {"Vzz_1e21_V_per_m2": -9.9, "asymmetry": 0.94, "isotope": "17O", "quadrupole_coupling_size_MHz": 6.13, "highest_NQR_line_MHz": 1.64}, "O4": {"Vzz_1e21_V_per_m2": -11.9, "asymmetry": 0.52, "isotope": "17O", "quadrupole_coupling_size_MHz": 7.38, "highest_NQR_line_MHz": 2.11}}}, "ground_state": {"method": "r²SCAN+rVV10", "program": "dft", "energy_above_hull_meV_per_atom": 181, "magnetic_order": "none"}, "notes_on_the_results": {"notes": ["By Löwdin's projections, N1's p orbital along the axis of Vzz holds 1.52 electrons, and the two across it 1.18 each on average; N2's p orbital along the axis of Vzz holds 1.56 electrons, and the two across it 1.17 each on average. These counts move charge from anions to cations, so they compare only between sites with like neighbours, and to about 0.03 electron. In our tests such counts followed large changes of a gradient, but not always those of about 10%.", "Where the asymmetry is near 1, Vzz's sign and axis say little."]}, "run_times": {"this_property": ["r²SCAN+rVV10 single point with electric field gradients (78 atoms, 60 k-points): 54 s on 16 vCPUs (Intel Xeon).", "r²SCAN+rVV10 single point (78 atoms, 60 k-points): 86 s on 16 vCPUs (AMD EPYC).", "Together these used 37 vCPU-minutes."]}}